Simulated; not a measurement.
{"formula": "HfNbAl", "space_group": "Imma", "property": "orbital make-up of the electronic states", "method": {"name": "r²SCAN, with Löwdin's projections of the states", "program": "our DFT code", "known_error": "In our tests on 61 crystals, our DFT code and VASP agreed within 0.05 eV on a centre and 1 point on a share nine times in ten, but another choice of orbitals often changes a share by 10 to 60% of itself, and typically moves a centre by 0.1 eV, or by 0.3 for an early metal's d and 0.7 for a metal's p."}, "notes": ["Our DFT code projects the states on free atoms' orbitals, made orthogonal by Löwdin's method, and our own script averages over energy, so counts and shares are approximate.", "A shell's centre is the mean energy of the middle 80% of its filled states, over all its element's atoms, and its marks are the means around their 10% and 90% points. Its count includes its share of the bonds, so a formally empty shell has one too.", "Energies are from the Fermi level, and states are counted down to −17 eV. A shell may have gaps between its marks, so its centre is a mean and needn't be a level. Weight in a distant band can pull a mark far out, and the centre too.", "Densities of states are of both spins, and are converged to about 5%, except beside narrow peaks and in dips. Those at the Fermi level are averaged over about 0.1 eV, so beside a steep edge they take in its tail.", "The rest of the states lies in shells that aren't named, such as most elements' outer s, or in no orbital, as between the atoms. Most metals' empty p shells aren't projected on, so their neighbours' counts and shares take in part of that weight.", "These states are calculated without spin–orbit coupling, which would split Hf 5d."], "values": {"filled_shells": {"Hf 5d": {"electrons_per_atom": 2.8, "centre_eV": -1.57, "lower_mark_eV": -4.2, "upper_mark_eV": -0.2}, "Nb 4d": {"electrons_per_atom": 4.4, "centre_eV": -1.82, "lower_mark_eV": -4.0, "upper_mark_eV": -0.5}, "Al 3p": {"electrons_per_atom": 2.3, "centre_eV": -2.7, "lower_mark_eV": -5.7, "upper_mark_eV": -0.8}}, "states_at_the_fermi_level_per_eV_per_atom": 0.89, "mean_states_per_eV_per_atom_in_ranges_from_the_fermi_level": {"−1.5 to 0 eV": 1.04, "−0.3 to 0 eV": 0.79, "0 to 0.3 eV": 0.76, "0 to 1.5 eV": 0.69}, "shares_at_the_fermi_level_percent": {"Hf 5d": 51, "Nb 4d": 32, "Al 3p": 6, "the rest": 10}, "states_at_the_fermi_level_per_eV_per_atom_of_its_element": {"Hf 5d": 1.37, "Nb 4d": 0.87, "Al 3p": 0.16}}, "structure": {"cell": {"a": 5.291, "b": 5.389, "c": 7.922}, "sites": [["Hf", "4e", 0, 0.25, 0.6213], ["Nb", "4c", 0.25, 0.25, 0.25], ["Al", "4a", 0, 0, 0]], "relaxed_in": "r²SCAN", "starting_structure": "a calculated one from the Alexandria database"}, "ground_state": {"method": "r²SCAN", "program": "our DFT code", "energy_above_hull_meV_per_atom": 59, "magnetic_order": "none"}, "notes_on_the_results": {"notes": ["Within 1.5 eV of the Fermi level the density of states, per eV and atom and averaged over about 0.1 eV, is highest (1.33) at −1.00 eV. It stays above half of that from −2.12 to −0.38 eV, which reaches beyond those 1.5 eV. Within 1.5 eV of the Fermi level it is lowest (0.54) at +0.85 eV."]}, "run_times": {"this_property": ["Our DFT code, r²SCAN single point with density of states (6 atoms, 9×9×9 k-mesh, 17×17×17 k-mesh for the density of states): 30 s on 16 vCPUs (AMD EPYC)."]}}